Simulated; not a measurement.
{"formula": "FeRe2O8", "space_group": "C2/m", "property": "magnetic ground state among collinear orders", "method": {"name": "r²SCAN+U+rVV10 (U = 2.5 eV on Fe)", "program": "dft", "known_error": "On oxides and halides with a U in our tests, it told rightly whether a magnet has a net moment or is an antiferromagnet in 158 of 184, missed measured ordered moments by 0.3 μB on average, and gave an order to 10 of 11 that really have none. Its competing phases and elements may have used any of our builds. Put on one zero, their energies agreed within 0.13 meV per atom in nine of ten, but about one magnetic run in fifty ended in another state."}, "notes": ["The moments are spins alone, and a site's is that within a sphere whose radius is about 0.4 of its atom's shortest bond.", "The values with spin–orbit coupling rest on a further run, with no atom moved and the spins started along c. All the others leave it out.", "In our tests on oxides, the gap in r²SCAN with a U missed measured ones by 0.5 eV on average, and was about as often too wide as too narrow.", "With a U, an order of the d orbitals can distort a crystal far more than it really does."], "caution": "Some of these results are doubtful; see the notes after them.", "structure": {"cell": {"a": 9.744, "b": 5.896, "c": 5.529, "beta": 91.86}, "sites": [["Fe", "2a", 0, 0, 0], ["Re", "4i", 0.3268, 0, 0.3019], ["O", "4i", 0.1484, 0, 0.2706], ["O", "4i", 0.3664, 0, 0.6056], ["O", "8j", 0.1106, 0.2565, 0.8304]], "relaxed_in": "r²SCAN+U+rVV10 (U = 2.5 eV on Fe)", "starting_structure": "a calculated one, made by putting other elements into a structure from the Materials Project or the Crystallography Open Database and relaxing it with the learned potential PET-OMat"}, "values": {"magnetic_order": "ferromagnetic", "kind_of_order_is_decided_in_this_method": false, "net_moment_μB_per_formula_unit": 4.0, "magnetisation_T": 0.29, "site_moments_μB": {"Fe": 3.47}, "with_spin_orbit": {"sizes_of_spin_moments_μB": {"Fe": 3.47}, "net_spin_moment_μB_per_formula_unit": 4.0}, "without_it_on_the_same_k_points": {"sizes_of_spin_moments_μB": {"Fe": 3.47}, "net_spin_moment_μB_per_formula_unit": 4.0}, "list_of_orders": [{"order": "spins opposed in all of the Fe–Fe pairs at 5.53 Å and none at 5.69 Å", "energy_meV_per_magnetic_atom": 0.0}, {"order": "parallel spins", "energy_meV_per_magnetic_atom": 0}, {"order": "spins opposed in all of the Fe–Fe pairs at 5.53 Å and 1/4 at 5.69 Å", "energy_meV_per_magnetic_atom": 1.3}, {"order": "spins opposed in none of the Fe–Fe pairs at 5.53 Å and half at 5.69 Å", "energy_meV_per_magnetic_atom": 2.6}]}, "ground_state": {"method": "r²SCAN+U+rVV10", "program": "dft", "energy_above_hull_meV_per_atom": 0}, "notes_on_the_results": {"notes": ["By their coarse meshes of k-points, the list's energies can be several meV off.", "The crystal's relaxation moved far from the starting structure.", "The crystal's relaxation began in space group P-3m1 with 11 atoms in the primitive cell, and didn't keep that symmetry.", "The magnetic order is undecided, since the lowest states are too close to rank with confidence. One of them has opposed spins and no net moment, and the values are for another.", "This is the lowest state found from 12 collinear starts. The list's distances and energies, per Fe, are from rougher runs with fewer k-points, on the structure relaxed from parallel spins. With the full k-points, and relaxed only where that promised a gain, the best other state lies within 0.1 meV per Fe of it. The gap depends on the order: in r²SCAN+U+rVV10 and on the same k-points, another state, with opposed spins and no net moment, has a gap that is 0.09 eV wider. In the rougher runs, an opposed order at +2.6 meV per Fe has a gap in r²SCAN+U+rVV10 that is 0.32 eV wider than parallel spins'. The list leaves out further states, from +2.6 up.", "The electrons with a U may settle in several states, and this is the lowest that a search found in this cell. The orbitals with a U have less symmetry than the starting structure, and the atoms were free to follow. A run that starts from free atoms' orbitals, with high parallel spins, ends instead in a metal. That lies 57 meV per atom above the lowest state that a search of the orbitals finds, with both on a starting guess that a learned potential had relaxed and DFT hadn't."]}}